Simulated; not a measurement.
{"formula": "Co2Ni4Pd3", "space_group": "C2/m", "property": "relaxed structure and formation energy", "method": {"name": "r²SCAN", "program": "dft", "known_error": "On magnetic metals in our tests, it missed measured formation enthalpies by 0.08 eV per atom and volumes by 2% on average. Its competing phases and elements may have used any of our builds. Put on one zero, their energies agreed within 0.13 meV per atom in nine of ten, but about one magnetic run in fifty ended in another state."}, "notes": ["A learned potential took the relaxation's first steps, and DFT finished it. No distortion of lower symmetry was looked for, except any that an order of spins or orbitals brings, so the crystal may be unstable against one.", "The hull is built from a list of measured and predicted phases of these elements, in the same method. Most of those were relaxed by a learned potential and then loosely by DFT, which in a few left the potential's cell as it was.", "In our tests the cohesive energies of 22 transition metals missed by 0.4 eV per atom on average, and a compound carries its elements' errors in proportion.", "The states at the Fermi level are averaged over about 0.1 eV.", "A label such as Ni1 counts that element's sites, in the structure's order.", "The formation energy is relative to ferromagnetic fcc Co (lower in r²SCAN than its usual form), ferromagnetic fcc Ni and fcc Pd (ferromagnetic in r²SCAN, unlike the real metal; the moments lower that metal by about 10 meV per Pd atom).", "Our list of phases has no other structure of this formula, so none was compared.", "r²SCAN puts the magnetic metals Cr, Fe and Co too low in energy beside many of their compounds, so one that has been made can seem unstable, most of all where that element is among its competing phases. In our tests, the formation energies of CoSb, Co₂P, Zr₂Co, HfCo₂, FeGe, FeSi and Cr₃Si lay about 0.1 to 0.2 eV per atom above measured ones, but those of Pt's alloys with Cr or Fe (CrPt₃, FePt, FePt₃ and Fe₃Pt) lay about as far below.", "r²SCAN can give a metal moments that are too large, or that the real one lacks, and can choose the wrong order."], "values": {"formation_energy_eV_per_atom": 0.042, "energy_above_hull_meV_per_atom": 63, "cohesive_energy_eV_per_atom": 4.44, "band_gap_eV": 0.0, "states_at_fermi_level_per_eV_per_atom": 0.86, "unenhanced_sommerfeld_coefficient_mJ_per_K2_per_mol_of_atoms": 2.03, "density_g_per_cm3": 10.17, "volume_Å3_per_atom": 12.19, "magnetic_order": "ferromagnetic", "kind_of_order_is_decided_in_this_method": true, "net_moment_μB_per_formula_unit": 7.96, "dimensions_of_bonding": 3, "is_polar": false, "nearest_neighbours_Å": {"Ni–Ni": 2.45, "Co–Ni": 2.47, "Co–Pd": 2.51, "Pd–Pd": 2.59}, "neighbours": {"Co": "6 Ni at 2.47 to 2.60 Å, 4 Pd (1 at 2.51, 2 at 2.57 and 1 at 2.65 Å) and 2 Co at 2.58 Å [cuboctahedron]", "Ni1": "4 Ni (1 at 2.46, 2 at 2.55 and 1 at 2.81 Å), 3 Co (2 at 2.47 and 1 at 2.56 Å) and 5 Pd (2 at 2.59, 1 at 2.62 and 2 at 2.69 Å) [cuboctahedron]", "Ni2": "5 Ni (2 at 2.45, 1 at 2.46 and 2 at 2.55 Å), 3 Co (1 at 2.48 and 2 at 2.60 Å) and 4 Pd (3 at 2.64 and 1 at 2.73 Å) [cuboctahedron]", "Pd1": "4 Pd at 2.61 Å, 6 Ni (2 at 2.62 and 4 at 2.64 Å) and 2 Co at 2.65 Å [cuboctahedron]", "Pd2": "3 Co (1 at 2.51 and 2 at 2.57 Å), 6 Ni at 2.59 to 2.73 Å and 3 Pd (1 at 2.59 and 2 at 2.61 Å) [cuboctahedron]"}, "lowest_mixture_of_other_formulas": [{"formula": "NiPd3", "space_group": "P4/mmm", "share_of_atoms": 0.444, "formation_energy_eV_per_atom": -0.023, "structure_is_by_analogy": true}, {"formula": "CoNi", "space_group": "Pmma", "share_of_atoms": 0.413, "formation_energy_eV_per_atom": -0.024, "structure_is_from": "our own calculations"}, {"formula": "CoNi8", "space_group": "I4/mmm", "share_of_atoms": 0.143, "formation_energy_eV_per_atom": -0.007, "structure_is_from": "Alexandria"}], "energy_above_that_mixture_meV_per_atom": 63}, "structure": {"cell": {"a": 10.941, "b": 3.629, "c": 5.797, "beta": 107.57}, "sites": [["Co", "4i", 0.2266, 0, 0.3343], ["Ni", "4i", 0.1218, 0, 0.6734], ["Ni", "4i", 0.3255, 0, 0.0019], ["Pd", "2a", 0, 0, 0], ["Pd", "4i", 0.4387, 0, 0.6596]], "relaxed_in": "r²SCAN", "before_relaxation": {"source": "a calculated one from the Alexandria database", "space_group": "C2/m", "cell": {"a": 11.009, "b": 3.674, "c": 5.872, "beta": 107.5}, "sites": [["Co", "4i", 0.2269, 0, 0.3346], ["Ni", "4i", 0.123, 0, 0.6739], ["Ni", "4i", 0.3258, 0, 0.0037], ["Pd", "2a", 0, 0, 0], ["Pd", "4i", 0.4385, 0, 0.66]]}}, "run_times": {"relaxation_and_ground_state": ["The learned potential PET-OMat, first guess at the structure, which DFT may not use (9 atoms): 9 s on 4 vCPUs (AMD EPYC).", "r²SCAN single point, 8 runs (9 atoms): from 6 s (288 k-points, light settings) to 24 s (288 k-points, spin-polarised, light settings) on 4 vCPUs (AMD EPYC), summing to 2.2 min.", "r²SCAN single point, 23 runs (spin-polarised): from 9 s to 69 s (both of those: 18 atoms, 144 k-points, light settings) on 16 vCPUs, summing to 9.5 min.", "r²SCAN relaxation, 3 runs (spin-polarised): from 21 s (9 atoms, 360 k-points, 8 steps) to 84 s (18 atoms, 180 k-points, 6 steps) on 16 vCPUs, summing to 2.3 min.", "r²SCAN single point, 2 runs (9 atoms, 288 k-points, spin-polarised, light settings): 95 s to 2.1 min each on 4 vCPUs (AMD EPYC).", "r²SCAN single point, 6 runs (spin-polarised, light settings): from 17 s to 8.4 min (both of those: 18 atoms, 144 k-points) on 16 vCPUs (AMD EPYC), summing to 17 min.", "r²SCAN single point, with its SCF unconverged (9 atoms, 288 k-points, spin-polarised, light settings): 5.2 min on 4 vCPUs (AMD EPYC).", "r²SCAN single point with band energies, 2 runs (9 atoms, 972 k-points, bands at 258 k-points, spin-polarised): 38 to 49 s each on 16 vCPUs.", "Together these used 8.7 vCPU-hours."]}}